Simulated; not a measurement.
{"material": "GaN/In₀.₃₇₅Al₀.₆₂₅N on ZnO(10−10)", "family": "junctions of wurtzite nitrides and oxides", "design": {"substrate": "ZnO", "face": "10-10", "first": "GaN", "second": "In0.375Al0.625N"}, "junction": "GaN/In₀.₃₇₅Al₀.₆₂₅N on ZnO(10−10)", "substrate": "ZnO", "face": "10-10", "method": "VASP 6.6.1, with our DFT code for larger cells. Each layer is strained to the substrate's lattice and relaxed in r²SCAN+rVV10. Its band edges are HSE06's, plus the shift that spin–orbit coupling gives the valence edge in r²SCAN. A superlattice of the two, relaxed in r²SCAN, lines them up. An alloy's conduction edge is the centre of its lowest unfolded valley. For the second layer, our DFT code then relaxed the small cell and several random ones of 256 atoms in r²SCAN+rVV10, under the same strain, and calculated their levels in HSE06. The random cells' mean edges take the place of the small cell's. They are lined up with that cell by the mean potential at their atoms. The two programs' energies are matched at the small cell's highest filled and lowest empty levels, and our DFT code's unfolded weights are scaled to match VASP's in the small cell. The superlattice, the spin–orbit shift and the structures that are shown are the small cell's.", "check_against_measurements": {"summary": "Against ten measured wurtzite junctions, all with GaN or ZnO as one side, changes in the barrier for holes were worse than predicting none. That comes from ScAlN on GaN, which missed a second-hand value (Jin et al., 2020, as quoted by Lonergan et al., 2026) by 0.79 eV. Our DFT code gives the same barrier within 0.01, and the cause is unchecked. Scandium was left out of these rules after that was seen. The other nine missed by 0.07 on average, where their measured barriers average only 0.11 and none is over 0.25, so they miss the bar too. Of four barriers for electrons, two came out at about half the measured value, and one at over twice it. Larger barriers are unchecked, and the gaps weren't scored.", "properties": {"barrier for electrons": {"bar": "missed, with only four measured junctions against the six needed, which were 0.18 eV off on barriers that average 0.33", "least_change_taken_as_resolved": "0.35 eV"}, "barrier for holes": {"bar": "missed, with an error in a change of 0.25 eV, or 0.09 without one junction with scandium, where predicting no change has 0.17 and the bar is half of that", "least_change_taken_as_resolved": "0.35 eV"}}, "failed": {"barrier for holes, counting one junction with scandium, which was then left out of the family": "an error in a change of 0.25 eV, against a bar of 0.09 and 0.17 for predicting no change"}}, "limits": "The atoms are at rest and the interfaces abrupt. Each layer is taken as coherent and uniform, whether or not it could be grown so. This method's gaps are mostly too small, by up to about 0.3 eV in cubic III–V compounds, 0.5 in cubic II–VI ones and 0.9 in ZnO, so it can close a narrow gap that is really open. In the second layer, the small cell lines indium up in a chain, which tends to lift and split its top valence levels. That is why the edges are from larger cells. The splitting and the structures that are shown, the superlattice's too, have the chain, and aren't the random alloy's. The random cells' standard errors are only from the scatter between them, and their edges aren't known to have converged with their size. In the second layer, the highest level of some random cells is a tail state with little of Γ's weight, and their band itself lies lower. The check against measurements was made without the larger cells, so it doesn't test that step.", "definition": "A barrier is the step in energy that a carrier meets in passing from the first layer into the second, as the mean of the superlattice's two interfaces. For electrons it is the second layer's conduction edge less the first's, and for holes the first layer's valence edge less the second's.", "barriers_eV": {"HSE06": {"electrons": -0.338, "holes": 0.229}, "HSE06 with spin–orbit coupling": {"electrons": -0.338, "holes": 0.233}}, "alignment_as_calculated": "of type II, with electrons in the second layer and holes in the first, whose edges lie 2.71 eV apart, though its smaller barrier is near enough to zero for the method's error to change the type", "first_layer": {"material": "GaN", "cell": "four atoms", "unstrained_a_by_Vegards_law_A": 3.182, "mean_strain_in_plane_percent": 1.04, "strain_along_growth_axis_percent": -0.72, "mean_tensile_stress_in_plane_GPa": 4.0, "mean_bond_lengths_A": {"Ga–N": 1.956}, "band_gap_eV": {"HSE06": 3.047, "HSE06 with spin–orbit coupling": 3.047}, "HSE06_valleys_above_conduction_edge_eV": {"Γ": [0.0], "U": [2.27, 2.16, 2.27], "M": [3.37, 2.97, 3.37], "K": [3.2]}, "r2SCAN_splitting_of_top_two_valence_bands_eV": 0.112, "structure_before_relaxing": {"cell_A": [[5.214, 0.0, 0.0], [0.0, 3.228, 0.0], [0.0, -1.614, 2.739]], "symbols": ["Ga", "N", "Ga", "N"], "positions_A": [[1.304, 0.0, 1.826], [3.259, 0.0, 1.826], [3.91, 1.614, 0.913], [0.652, 1.614, 0.913]]}, "structure_after_relaxing": {"cell_A": [[5.214, 0.0, 0.0], [0.0, 3.228, 0.0], [0.0, -1.614, 2.736]], "symbols": ["Ga", "N", "Ga", "N"], "positions_A": [[1.3, 0.0, 1.821], [3.262, 0.0, 1.812], [3.907, 1.614, 0.915], [0.655, 1.614, 0.924]]}}, "second_layer": {"material": "In0.375Al0.625N", "cell": "one special quasirandom structure of 32 atoms, and 12 random cells of 256 for its edges", "unstrained_a_by_Vegards_law_A": 3.267, "mean_strain_in_plane_percent": -0.93, "strain_along_growth_axis_percent": 0.66, "mean_tensile_stress_in_plane_GPa": -3.9, "mean_bond_lengths_A": {"Al–N": 1.915, "In–N": 2.109}, "band_gap_eV": {"HSE06": 2.937, "HSE06 with spin–orbit coupling": 2.941}, "standard_errors_of_the_random_cells_mean_eV": {"valence_edge": 0.015, "conduction_edge": 0.004, "gap": 0.017}, "small_cells_HSE06_valleys_above_its_own_conduction_edge_eV": {"Γ": [0.0], "U": [2.21, 2.25, 2.18], "K": [2.87], "M": [2.89, 3.08, 2.96]}, "small_cells_r2SCAN_splitting_of_top_two_valence_bands_by_strain_and_its_low_symmetry_eV": 0.089, "small_cells_own_highest_level_above_the_valence_edge_eV": 0.105, "structure_before_relaxing": {"cell_A": [[10.428, 0.0, 0.0], [0.0, 6.456, 0.0], [0.0, -3.228, 5.69]], "symbols": ["In", "N", "Al", "N", "Al", "N", "In", "N", "Al", "N", "Al", "N", "Al", "N", "Al", "N", "Al", "N", "In", "N", "Al", "N", "Al", "N", "Al", "N", "In", "N", "In", "N", "In", "N"], "positions_A": [[1.304, 0.0, 1.897], [3.259, 0.0, 1.897], [3.91, 1.614, 0.948], [0.652, 1.614, 0.948], [1.304, -1.614, 4.742], [3.259, -1.614, 4.742], [3.91, 0.0, 3.794], [0.652, 0.0, 3.794], [1.304, 3.228, 1.897], [3.259, 3.228, 1.897], [3.91, 4.842, 0.948], [0.652, 4.842, 0.948], [1.304, 1.614, 4.742], [3.259, 1.614, 4.742], [3.91, 3.228, 3.794], [0.652, 3.228, 3.794], [6.518, 0.0, 1.897], [8.473, 0.0, 1.897], [9.124, 1.614, 0.948], [5.866, 1.614, 0.948], [6.518, -1.614, 4.742], [8.473, -1.614, 4.742], [9.124, 0.0, 3.794], [5.866, 0.0, 3.794], [6.518, 3.228, 1.897], [8.473, 3.228, 1.897], [9.124, 4.842, 0.948], [5.866, 4.842, 0.948], [6.518, 1.614, 4.742], [8.473, 1.614, 4.742], [9.124, 3.228, 3.794], [5.866, 3.228, 3.794]]}, "structure_after_relaxing": {"cell_A": [[10.428, 0.0, 0.0], [0.0, 6.456, 0.0], [0.0, -3.228, 5.696]], "symbols": ["In", "N", "Al", "N", "Al", "N", "In", "N", "Al", "N", "Al", "N", "Al", "N", "Al", "N", "Al", "N", "In", "N", "Al", "N", "Al", "N", "Al", "N", "In", "N", "In", "N", "In", "N"], "positions_A": [[1.32, 0.011, 1.918], [3.423, 0.014, 1.746], [3.946, 1.608, 0.919], [0.766, 1.76, 0.873], [1.347, -1.614, 4.773], [3.222, -1.729, 4.848], [3.891, -0.016, 3.8], [0.63, -0.025, 3.949], [1.443, 3.214, 1.876], [3.346, 3.215, 1.893], [3.904, 4.849, 0.946], [0.83, 4.691, 0.884], [1.347, 1.594, 4.765], [3.251, 1.729, 4.832], [3.835, 3.248, 3.813], [0.917, 3.224, 3.765], [6.456, -0.011, 1.908], [8.375, -0.007, 2.068], [9.049, 1.635, 0.937], [5.866, 1.612, 0.913], [6.455, -1.612, 4.713], [8.34, -1.511, 4.666], [9.092, -0.028, 3.812], [5.973, -0.114, 3.713], [6.331, 3.246, 1.914], [8.178, 3.226, 1.937], [9.125, 4.808, 0.978], [5.792, 4.856, 1.07], [6.472, 1.649, 4.746], [8.577, 1.503, 4.677], [9.193, 3.255, 3.751], [5.729, 3.369, 3.731]]}}, "superlattice_before_relaxing": {"cell_A": [[10.428, 0.0, 0.0], [0.0, 6.456, 0.0], [0.0, 0.0, 22.336]], "symbols": ["Ga", "N", "Ga", "N", "Ga", "N", "Ga", "N", "Ga", "N", "Ga", "N", "Ga", "N", "Ga", "N", "Ga", "N", "Ga", "N", "Ga", "N", "Ga", "N", "Ga", "N", "Ga", "N", "Ga", "N", "Ga", "N", "Ga", "N", "Ga", "N", "Ga", "N", "Ga", "N", "Ga", "N", "Ga", "N", "Ga", "N", "Ga", "N", "Ga", "N", "Ga", "N", "Ga", "N", "Ga", "N", "Ga", "N", "Ga", "N", "Ga", "N", "Ga", "N", "In", "N", "Al", "N", "Al", "N", "In", "N", "Al", "N", "Al", "N", "Al", "N", "Al", "N", "Al", "N", "In", "N", "Al", "N", "Al", "N", "Al", "N", "In", "N", "In", "N", "In", "N", "In", "N", "Al", "N", "Al", "N", "In", "N", "Al", "N", "Al", "N", "Al", "N", "Al", "N", "Al", "N", "In", "N", "Al", "N", "Al", "N", "Al", "N", "In", "N", "In", "N", "In", "N"], "positions_A": [[1.3, 0.0, 1.821], [3.262, 0.0, 1.812], [3.907, 1.614, 0.915], [0.655, 1.614, 0.924], [1.3, 4.842, 4.556], [3.262, 4.842, 4.548], [3.907, -0.0, 3.651], [0.655, 0.0, 3.66], [1.3, 3.228, 7.292], [3.262, 3.228, 7.284], [3.907, 4.842, 6.387], [0.655, 4.842, 6.396], [1.3, 1.614, 10.028], [3.262, 1.614, 10.02], [3.907, 3.228, 9.123], [0.655, 3.228, 9.132], [1.3, 3.228, 1.821], [3.262, 3.228, 1.812], [3.907, 4.842, 0.915], [0.655, 4.842, 0.924], [1.3, 1.614, 4.556], [3.262, 1.614, 4.548], [3.907, 3.228, 3.651], [0.655, 3.228, 3.66], [1.3, -0.0, 7.292], [3.262, 0.0, 7.284], [3.907, 1.614, 6.387], [0.655, 1.614, 6.396], [1.3, 4.842, 10.028], [3.262, 4.842, 10.02], [3.907, -0.0, 9.123], [0.655, -0.0, 9.132], [6.514, 0.0, 1.821], [8.476, 0.0, 1.812], [9.121, 1.614, 0.915], [5.869, 1.614, 0.924], [6.514, 4.842, 4.556], [8.476, 4.842, 4.548], [9.121, -0.0, 3.651], [5.869, 0.0, 3.66], [6.514, 3.228, 7.292], [8.476, 3.228, 7.284], [9.121, 4.842, 6.387], [5.869, 4.842, 6.396], [6.514, 1.614, 10.028], [8.476, 1.614, 10.02], [9.121, 3.228, 9.123], [5.869, 3.228, 9.132], [6.514, 3.228, 1.821], [8.476, 3.228, 1.812], [9.121, 4.842, 0.915], [5.869, 4.842, 0.924], [6.514, 1.614, 4.556], [8.476, 1.614, 4.548], [9.121, 3.228, 3.651], [5.869, 3.228, 3.66], [6.514, -0.0, 7.292], [8.476, 0.0, 7.284], [9.121, 1.614, 6.387], [5.869, 1.614, 6.396], [6.514, 4.842, 10.028], [8.476, 4.842, 10.02], [9.121, -0.0, 9.123], [5.869, -0.0, 9.132], [1.32, 0.011, 12.861], [3.423, 0.014, 12.69], [3.946, 1.608, 11.863], [0.766, 1.76, 11.816], [1.347, 4.842, 15.717], [3.222, 4.727, 15.791], [3.891, 6.44, 14.744], [0.63, 6.431, 14.892], [1.443, 3.214, 12.82], [3.346, 3.215, 12.837], [3.904, 4.849, 11.89], [0.83, 4.691, 11.827], [1.347, 1.594, 15.709], [3.251, 1.729, 15.776], [3.835, 3.248, 14.757], [0.917, 3.224, 14.709], [6.456, 6.445, 12.851], [8.375, 6.449, 13.011], [9.049, 1.635, 11.881], [5.866, 1.612, 11.857], [6.455, 4.844, 15.657], [8.34, 4.945, 15.61], [9.092, 6.428, 14.756], [5.973, 6.342, 14.657], [6.331, 3.246, 12.858], [8.178, 3.226, 12.88], [9.125, 4.808, 11.922], [5.792, 4.856, 12.014], [6.472, 1.649, 15.69], [8.577, 1.503, 15.621], [9.193, 3.255, 14.695], [5.729, 3.369, 14.675], [1.32, 3.239, 18.557], [3.423, 3.242, 18.386], [3.946, 4.836, 17.559], [0.766, 4.988, 17.512], [1.347, 1.614, 21.413], [3.222, 1.499, 21.487], [3.891, 3.212, 20.44], [0.63, 3.203, 20.588], [1.443, 6.442, 18.516], [3.346, 6.443, 18.533], [3.904, 1.621, 17.586], [0.83, 1.463, 17.523], [1.347, 4.822, 21.405], [3.251, 4.957, 21.472], [3.835, 0.02, 20.453], [0.917, 6.452, 20.405], [6.456, 3.217, 18.547], [8.375, 3.221, 18.707], [9.049, 4.863, 17.577], [5.866, 4.84, 17.553], [6.455, 1.616, 21.353], [8.34, 1.717, 21.306], [9.092, 3.2, 20.452], [5.973, 3.114, 20.353], [6.331, 0.018, 18.554], [8.178, 6.454, 18.576], [9.125, 1.58, 17.618], [5.792, 1.628, 17.71], [6.472, 4.877, 21.386], [8.577, 4.731, 21.317], [9.193, 0.027, 20.391], [5.729, 0.141, 20.371]]}, "superlattice_after_relaxing": {"cell_A": [[10.428, 0.0, 0.0], [0.0, 6.456, 0.0], [0.0, 0.0, 22.336]], "symbols": ["Ga", "N", "Ga", "N", "Ga", "N", "Ga", "N", "Ga", "N", "Ga", "N", "Ga", "N", "Ga", "N", "Ga", "N", "Ga", "N", "Ga", "N", "Ga", "N", "Ga", "N", "Ga", "N", "Ga", "N", "Ga", "N", "Ga", "N", "Ga", "N", "Ga", "N", "Ga", "N", "Ga", "N", "Ga", "N", "Ga", "N", "Ga", "N", "Ga", "N", "Ga", "N", "Ga", "N", "Ga", "N", "Ga", "N", "Ga", "N", "Ga", "N", "Ga", "N", "In", "N", "Al", "N", "Al", "N", "In", "N", "Al", "N", "Al", "N", "Al", "N", "Al", "N", "Al", "N", "In", "N", "Al", "N", "Al", "N", "Al", "N", "In", "N", "In", "N", "In", "N", "In", "N", "Al", "N", "Al", "N", "In", "N", "Al", "N", "Al", "N", "Al", "N", "Al", "N", "Al", "N", "In", "N", "Al", "N", "Al", "N", "Al", "N", "In", "N", "In", "N", "In", "N"], "positions_A": [[1.293, 0.007, 1.794], [3.247, 0.014, 1.832], [3.896, 1.585, 0.875], [0.642, 1.589, 0.83], [1.297, 4.841, 4.535], [3.259, 4.837, 4.548], [3.903, 0.003, 3.657], [0.644, -0.001, 3.634], [1.296, 3.227, 7.28], [3.256, 3.228, 7.302], [3.9, 4.842, 6.396], [0.653, 4.845, 6.383], [1.342, 1.645, 10.056], [3.309, 1.633, 10.108], [3.907, 3.228, 9.14], [0.656, 3.226, 9.118], [1.291, 3.21, 1.765], [3.25, 3.209, 1.777], [3.852, 4.864, 0.913], [0.695, 4.854, 0.853], [1.295, 1.609, 4.542], [3.255, 1.615, 4.558], [3.895, 3.221, 3.634], [0.654, 3.222, 3.622], [1.297, -0.002, 7.307], [3.256, -0.002, 7.319], [3.899, 1.612, 6.401], [0.654, 1.607, 6.388], [1.341, 4.81, 10.05], [3.304, 4.825, 10.101], [3.898, 0.002, 9.172], [0.669, 0.0, 9.181], [6.495, 0.018, 1.813], [8.466, -0.004, 1.789], [9.096, 1.629, 0.909], [5.869, 1.612, 0.809], [6.501, 4.839, 4.544], [8.466, 4.842, 4.519], [9.108, -0.0, 3.629], [5.864, 0.014, 3.659], [6.508, 3.227, 7.297], [8.47, 3.227, 7.22], [9.115, 4.843, 6.347], [5.862, 4.843, 6.394], [6.467, 1.617, 10.068], [8.416, 1.608, 9.874], [9.11, 3.225, 9.045], [5.855, 3.226, 9.14], [6.493, 3.208, 1.81], [8.464, 3.224, 1.832], [9.157, 4.82, 0.949], [5.796, 4.842, 1.022], [6.506, 1.614, 4.566], [8.468, 1.609, 4.525], [9.115, 3.223, 3.648], [5.856, 3.212, 3.655], [6.506, 0.0, 7.303], [8.472, -0.001, 7.224], [9.118, 1.61, 6.35], [5.86, 1.613, 6.405], [6.468, 4.843, 10.043], [8.417, 4.848, 9.862], [9.117, 0.003, 9.046], [5.849, 0.005, 9.146], [1.328, -0.003, 12.882], [3.438, 0.001, 12.664], [3.958, 1.637, 11.907], [0.779, 1.779, 11.911], [1.358, 4.844, 15.737], [3.236, 4.734, 15.794], [3.896, 6.441, 14.734], [0.649, 6.435, 14.917], [1.453, 3.229, 12.881], [3.362, 3.233, 12.874], [3.956, 4.826, 11.893], [0.779, 4.674, 11.906], [1.358, 1.602, 15.725], [3.268, 1.731, 15.772], [3.857, 3.257, 14.773], [0.924, 3.231, 14.749], [6.481, 6.433, 12.859], [8.391, 6.452, 13.03], [9.079, 1.621, 11.878], [5.867, 1.613, 11.974], [6.474, 4.846, 15.67], [8.359, 4.947, 15.636], [9.112, 6.432, 14.776], [5.98, 6.325, 14.656], [6.365, 3.262, 12.865], [8.209, 3.231, 12.856], [9.081, 4.835, 11.861], [5.863, 4.853, 11.92], [6.485, 1.644, 15.673], [8.592, 1.513, 15.641], [9.203, 3.265, 14.688], [5.754, 3.384, 14.677], [1.331, 3.24, 18.578], [3.437, 3.243, 18.378], [3.956, 4.838, 17.556], [0.772, 4.981, 17.523], [1.296, 1.578, 21.381], [3.166, 1.478, 21.4], [3.894, 3.211, 20.44], [0.622, 3.205, 20.608], [1.437, 6.445, 18.505], [3.349, 6.445, 18.508], [3.917, 1.623, 17.578], [0.834, 1.474, 17.532], [1.294, 4.855, 21.381], [3.197, 4.973, 21.393], [3.834, 0.018, 20.405], [0.874, 6.449, 20.357], [6.465, 3.217, 18.547], [8.382, 3.225, 18.771], [9.059, 4.862, 17.613], [5.881, 4.84, 17.556], [6.49, 1.614, 21.326], [8.384, 1.726, 21.45], [9.1, 3.203, 20.531], [5.983, 3.11, 20.346], [6.345, 0.018, 18.546], [8.191, 6.456, 18.628], [9.129, 1.587, 17.651], [5.81, 1.629, 17.7], [6.505, 4.875, 21.361], [8.611, 4.719, 21.464], [9.164, 0.021, 20.473], [5.739, 0.139, 20.358]]}, "run_times": ["r²SCAN+rVV10 relaxation of the 32-atom cell in our DFT code (32 atoms): 31 s on 16 vCPUs (Intel Xeon).", "HSE06 levels of the 32-atom cell in our DFT code (32 atoms): 72 s on 16 vCPUs (Intel Xeon).", "r²SCAN+rVV10 relaxation of a random cell of 256 atoms in our DFT code, 12 runs (256 atoms): 110 to 557 s each on 32 vCPUs (AMD EPYC, Intel Xeon).", "HSE06 levels of a random cell of 256 atoms in our DFT code, 6 runs (256 atoms): 113 to 365 s each on 32 vCPUs (AMD EPYC, Intel Xeon).", "HSE06 levels of a random cell of 256 atoms in our DFT code, 6 runs (256 atoms): 12 to 18 s each on one H100."]}